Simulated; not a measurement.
{"formula": "CaAu6Al4", "space_group": "P-6m2", "property": "plasma frequency and Fermi velocity", "method": {"name": "r²SCAN", "program": "The DFT code and BoltzTraP2 26.3.1", "known_error": "In our tests on 28 metals, its plasma frequencies missed the measured ones by 13% in the median and were mostly too high, most of all in the magnets Fe and FeSn, at 1.7 and 2.6 times the measured."}, "notes": ["BoltzTraP2 interpolated the bands from 252 irreducible k-points. The sums over the Fermi surface are at 300 K, without spin–orbit coupling. The plasma frequency is Drude's, unscreened. All electrons are taken to have one mean free path λ, which isn't calculated. Correlations that make electrons heavier are left out."], "values": {"plasma_frequency_eV": 5.53, "rms_fermi_velocity_1e5_m_per_s": 7.9, "resistivity_times_mean_free_path_1e-16_ohm_m2": 14.2, "lowest_plasma_frequency_eV": 5.28, "highest_plasma_frequency_eV": 6.0, "resistivity_times_mean_free_path_along_best_axis_1e-16_ohm_m2": 12.6, "resistivity_times_mean_free_path_along_worst_axis_1e-16_ohm_m2": 15.2}, "structure": {"cell": {"a": 7.389, "c": 4.222}, "sites": [["Ca", "1a", 0, 0, 0], ["Au", "3j", 0.5338, 0.4662, 0], ["Au", "3k", 0.1945, 0.8055, 0.5], ["Al", "1c", "1/3", "2/3", 0], ["Al", "3k", 0.8004, 0.1996, 0.5]], "relaxed_in": "r²SCAN", "starting_structure": "a calculated one from the Alexandria database"}, "ground_state": {"method": "r²SCAN", "program": "dft", "energy_above_hull_meV_per_atom": 47, "magnetic_order": "none"}, "notes_on_the_results": {"notes": ["The plasma frequency is 5.28 eV in the ab plane and 6.00 along c, with a root mean square of 5.53. On their own k-mesh, these sums have 0.34 states per eV and atom at the Fermi level.", "The resistivity times λ is 15.2 × 10⁻¹⁶ Ω m² in the ab plane and 12.6 along c, with a harmonic mean of 14.2."]}, "run_times": {"this_property": ["r²SCAN single point with band energies (11 atoms, 270 k-points, bands at 48 k-points): 28 s on 4 vCPUs (AMD EPYC).", "r²SCAN single point with band energies, 4 runs (11 atoms, 270 k-points): from 13 s (bands at 108 k-points) to 31 s (bands at 320 k-points) on 16 vCPUs (AMD EPYC), summing to 91 s.", "BoltzTraP2, band interpolation and Boltzmann transport, 3 runs (11 atoms, 6 bands): from 12 s (48 irreducible k-points) to 12 s (252 irreducible k-points) on 4 vCPUs (Intel Xeon), summing to 36 s.", "Together these used 29 vCPU-minutes."]}}